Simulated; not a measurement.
{"series": "Fluorite oxides with 2 Si on cation sites and 1 uncompensated anion vacancy, in a cell of 32 formula units, stress-free", "what_changes": "the host", "about": "These values are gathered from the members' own records, and the series may have further members that aren't given here. A pair of members is compared in the methods that have both. The methods disagree on it if two put it in opposite orders, each by more than any stated margin, and it's otherwise too close to tell if one is within that margin. Signs are counted likewise. A percentage is null where the mean size is within the margin. Agreement between methods doesn't show that they're right.", "quantities": [{"quantity": "the monoclinic (P2₁/c) phase's energy over the polar phase's, in meV per formula unit", "methods_and_checks": ["DFT, from structures that the learned potential PET-MAD proposed. Each semilocal functional has its own relaxations, and any other method is a single point on those of r²SCAN+rVV10. The nearest checks against measurements follow, for r²SCAN+rVV10. The tetragonal phase's energy over the monoclinic's at 0 K, against the heats of that change in hot HfO2 and ZrO2: 28% too high on 2 values (mark 30%); the change is 98% off. This missed our marks. Whether the dopants with which one lab found a high remanent polarisation (Y, La, Sr, Ba, Nd, Sm and Er) favour polar over monoclinic HfO2, at 6.25%, more than those with a low one (Al, Ga, In, Mg, Co and Ni): 42 of 42 pairs go the right way. This met our marks. The order within either group wasn't tested. Which way HfO2's phases move with more Y, Sr, Ba, Mg or Ce, against experiment: 5 of 6 go the right way. This met our marks. The wrong one is Mg's."], "members": [{"member": "Hf0.5Zr0.5O2", "r²SCAN+rVV10": -35.5, "r²SCAN": -49.3, "PBEsol": -51.2, "LDA": -42.0, "HSE06": -61.0}, {"member": "HfO2", "r²SCAN+rVV10": -46.2, "r²SCAN": -64.0, "PBEsol": -59.8, "LDA": -46.6, "HSE06": -73.9}, {"member": "ZrO2", "r²SCAN+rVV10": -25.4, "r²SCAN": -42.2, "PBEsol": -42.4, "LDA": -33.4, "HSE06": -57.3}], "agreement": {"margin": 2.0, "all methods": {"on_each_member's_sign": {"agree": 3, "disagree": 0}, "on_each_pair's_order": {"agree": 3, "disagree": 0}}, "r²SCAN against r²SCAN+rVV10": {"on_each_member's_sign": {"agree": 3, "disagree": 0}, "on_each_pair's_order": {"agree": 3, "disagree": 0}, "mean_difference": -16.1, "mean_absolute_difference_as_percent_of_the_mean_size": 45.2, "mean_absolute_difference_in_changes_between_members_as_percent_of_their_mean_size": 19.2}, "PBEsol against r²SCAN+rVV10": {"on_each_member's_sign": {"agree": 3, "disagree": 0}, "on_each_pair's_order": {"agree": 3, "disagree": 0}, "mean_difference": -15.4, "mean_absolute_difference_as_percent_of_the_mean_size": 43.2, "mean_absolute_difference_in_changes_between_members_as_percent_of_their_mean_size": 16.3}, "LDA against r²SCAN+rVV10": {"on_each_member's_sign": {"agree": 3, "disagree": 0}, "on_each_pair's_order": {"agree": 3, "disagree": 0}, "mean_difference": -4.97, "mean_absolute_difference_as_percent_of_the_mean_size": 13.9, "mean_absolute_difference_in_changes_between_members_as_percent_of_their_mean_size": 36.5}, "HSE06 against r²SCAN+rVV10": {"on_each_member's_sign": {"agree": 3, "disagree": 0}, "on_each_pair's_order": {"agree": 3, "disagree": 0}, "mean_difference": -28.4, "mean_absolute_difference_as_percent_of_the_mean_size": 79.5, "mean_absolute_difference_in_changes_between_members_as_percent_of_their_mean_size": 30.8}}}, {"quantity": "the tetragonal (P4₂/nmc) phase's energy over the polar phase's, in meV per formula unit", "methods_and_checks": ["DFT, from structures that the learned potential PET-MAD proposed. Each semilocal functional has its own relaxations, and any other method is a single point on those of r²SCAN+rVV10. The nearest checks against measurements follow, for r²SCAN+rVV10. The tetragonal phase's energy over the monoclinic's at 0 K, against the heats of that change in hot HfO2 and ZrO2: 28% too high on 2 values (mark 30%); the change is 98% off. This missed our marks. Whether the dopants with which one lab found a high remanent polarisation (Y, La, Sr, Ba, Nd, Sm and Er) favour polar over monoclinic HfO2, at 6.25%, more than those with a low one (Al, Ga, In, Mg, Co and Ni): 42 of 42 pairs go the right way. This met our marks. The order within either group wasn't tested. Which way HfO2's phases move with more Y, Sr, Ba, Mg or Ce, against experiment: 5 of 6 go the right way. This met our marks. The wrong one is Mg's."], "members": [{"member": "Hf0.5Zr0.5O2", "note": "Its own record lists a doubt. The cell that is listed as tetragonal is so only on average. It has distorted with the cell's own period, and only 69% of the Hf and Zr that could have eight bonds keep them. An undistorted tetragonal phase would lie higher.", "r²SCAN+rVV10": -17.4, "r²SCAN": -12.7, "PBEsol": -8.8, "LDA": -20.3, "HSE06": -12.5}, {"member": "HfO2", "note": "Its own record lists a doubt. The cell that is listed as tetragonal is so only on average. It has distorted with the cell's own period, and only 61% of the Hf and Zr that could have eight bonds keep them. An undistorted tetragonal phase would lie higher.", "r²SCAN+rVV10": -5.7, "r²SCAN": -6.0, "PBEsol": 1.2, "LDA": -1.0, "HSE06": -9.8}, {"member": "ZrO2", "r²SCAN+rVV10": -37.6, "r²SCAN": -32.2, "PBEsol": -29.5, "LDA": -46.8, "HSE06": -29.1}], "agreement": {"margin": 2.0, "all methods": {"on_each_member's_sign": {"agree": 2, "disagree": 0, "too_close_to_tell": 1}, "on_each_pair's_order": {"agree": 3, "disagree": 0}}, "r²SCAN against r²SCAN+rVV10": {"on_each_member's_sign": {"agree": 3, "disagree": 0}, "on_each_pair's_order": {"agree": 3, "disagree": 0}, "mean_difference": 3.27, "mean_absolute_difference_as_percent_of_the_mean_size": 17.1, "mean_absolute_difference_in_changes_between_members_as_percent_of_their_mean_size": 17.9}, "PBEsol against r²SCAN+rVV10": {"on_each_member's_sign": {"agree": 2, "disagree": 0, "too_close_to_tell": 1}, "on_each_pair's_order": {"agree": 3, "disagree": 0}, "mean_difference": 7.87, "mean_absolute_difference_as_percent_of_the_mean_size": 38.9, "mean_absolute_difference_in_changes_between_members_as_percent_of_their_mean_size": 5.3}, "LDA against r²SCAN+rVV10": {"on_each_member's_sign": {"agree": 2, "disagree": 0, "too_close_to_tell": 1}, "on_each_pair's_order": {"agree": 3, "disagree": 0}, "mean_difference": -2.47, "mean_absolute_difference_as_percent_of_the_mean_size": 27.7, "mean_absolute_difference_in_changes_between_members_as_percent_of_their_mean_size": 43.6}, "HSE06 against r²SCAN+rVV10": {"on_each_member's_sign": {"agree": 3, "disagree": 0}, "on_each_pair's_order": {"agree": 3, "disagree": 0}, "mean_difference": 3.1, "mean_absolute_difference_as_percent_of_the_mean_size": 28.8, "mean_absolute_difference_in_changes_between_members_as_percent_of_their_mean_size": 39.5}}}, {"quantity": "the polar phase's gap, in eV", "methods_and_checks": ["DFT, from structures that the learned potential PET-MAD proposed. Each semilocal functional has its own relaxations, and any other method is a single point on those of r²SCAN+rVV10. The gap counts a defect's level. The nearest checks against measurements follow. The HSE06 gap, against a film of Hf0.5Zr0.5O2: 6% too high on 1 value (mark 10%). This met our marks."], "members": [{"member": "Hf0.5Zr0.5O2", "r²SCAN+rVV10": 2.88, "r²SCAN": 2.9, "PBEsol": 2.53, "LDA": 2.45, "HSE06": 3.69}, {"member": "HfO2", "r²SCAN+rVV10": 1.77, "r²SCAN": 1.79, "PBEsol": 1.36, "LDA": 1.25, "HSE06": 2.46}, {"member": "ZrO2", "r²SCAN+rVV10": 1.42, "r²SCAN": 1.45, "PBEsol": 1.04, "LDA": 0.95, "HSE06": 2.09}], "agreement": {"margin": 0.03, "all methods": {"on_each_member's_sign": {"agree": 3, "disagree": 0}, "on_each_pair's_order": {"agree": 3, "disagree": 0}}, "r²SCAN against r²SCAN+rVV10": {"on_each_member's_sign": {"agree": 3, "disagree": 0}, "on_each_pair's_order": {"agree": 3, "disagree": 0}, "mean_difference": 0.0233, "mean_absolute_difference_as_percent_of_the_mean_size": 1.2, "mean_absolute_difference_in_changes_between_members_as_percent_of_their_mean_size": 0.7}, "PBEsol against r²SCAN+rVV10": {"on_each_member's_sign": {"agree": 3, "disagree": 0}, "on_each_pair's_order": {"agree": 3, "disagree": 0}, "mean_difference": -0.38, "mean_absolute_difference_as_percent_of_the_mean_size": 18.8, "mean_absolute_difference_in_changes_between_members_as_percent_of_their_mean_size": 4.1}, "LDA against r²SCAN+rVV10": {"on_each_member's_sign": {"agree": 3, "disagree": 0}, "on_each_pair's_order": {"agree": 3, "disagree": 0}, "mean_difference": -0.473, "mean_absolute_difference_as_percent_of_the_mean_size": 23.4, "mean_absolute_difference_in_changes_between_members_as_percent_of_their_mean_size": 6.2}, "HSE06 against r²SCAN+rVV10": {"on_each_member's_sign": {"agree": 3, "disagree": 0}, "on_each_pair's_order": {"agree": 3, "disagree": 0}, "mean_difference": 0.723, "mean_absolute_difference_as_percent_of_the_mean_size": 35.7, "mean_absolute_difference_in_changes_between_members_as_percent_of_their_mean_size": 9.6}}}, {"quantity": "the barrier to uniform reversal by the tetragonal structure, in meV per formula unit", "methods_and_checks": ["DFT, from structures that the learned potential PET-MAD proposed. Each semilocal functional has its own relaxations, and any other method is a single point on those of r²SCAN+rVV10. A barrier is its top over the starting state, so it leaves out the larger climb from any lower structure on the way. Barriers have no measured values. The nearest checks against measurements follow, for r²SCAN+rVV10. The steepest slope of a uniform reversal's energy against its polarisation, on the route where it's least, against the coercive fields along c of (111) HfO2 films with Ce, Y or Zr: 7.7 times as large on 5 values (mark 50%). This missed our marks. Films switch by nuclei and moving walls."], "members": [{"member": "Hf0.5Zr0.5O2", "note": "Its own record lists a doubt. In r²SCAN, the top of the route by the tetragonal structure didn't settle, so it has no value there. In r²SCAN the band by the tetragonal structure settled on another way than in r²SCAN+rVV10, so its top isn't counted as this route's barrier.", "r²SCAN+rVV10": 45.0, "PBEsol": 53.1, "LDA": 47.1, "HSE06": 44.9}, {"member": "HfO2", "r²SCAN+rVV10": 47.4, "r²SCAN": 47.9, "PBEsol": 55.0, "LDA": 60.3, "HSE06": 40.7}, {"member": "ZrO2", "note": "Its own record lists a doubt. In r²SCAN+rVV10 the band by the tetragonal structure passes through a structure 30 meV per formula unit below both polar states. The barrier that is given counts from the start, and the climb out of that structure is larger.", "r²SCAN+rVV10": 22.3, "r²SCAN": 20.0, "PBEsol": 26.4, "LDA": 27.7, "HSE06": 20.6}], "agreement": {"margin": 2.0, "all methods": {"on_each_member's_sign": {"agree": 3, "disagree": 0}, "on_each_pair's_order": {"agree": 2, "disagree": 1}}, "PBEsol against r²SCAN+rVV10": {"on_each_member's_sign": {"agree": 3, "disagree": 0}, "on_each_pair's_order": {"agree": 2, "disagree": 0, "too_close_to_tell": 1}, "mean_difference": 6.6, "mean_absolute_difference_as_percent_of_the_mean_size": 17.3, "mean_absolute_difference_in_changes_between_members_as_percent_of_their_mean_size": 15.9}, "LDA against r²SCAN+rVV10": {"on_each_member's_sign": {"agree": 3, "disagree": 0}, "on_each_pair's_order": {"agree": 3, "disagree": 0}, "mean_difference": 6.8, "mean_absolute_difference_as_percent_of_the_mean_size": 17.8, "mean_absolute_difference_in_changes_between_members_as_percent_of_their_mean_size": 43.0}, "HSE06 against r²SCAN+rVV10": {"on_each_member's_sign": {"agree": 3, "disagree": 0}, "on_each_pair's_order": {"agree": 2, "disagree": 1}, "mean_difference": -2.83, "mean_absolute_difference_as_percent_of_the_mean_size": 7.4, "mean_absolute_difference_in_changes_between_members_as_percent_of_their_mean_size": 26.3}, "r²SCAN against r²SCAN+rVV10": {"on_each_member's_sign": {"agree": 2, "disagree": 0}, "on_each_pair's_order": {"agree": 1, "disagree": 0}, "mean_difference": -0.9, "mean_absolute_difference_as_percent_of_the_mean_size": 4.0, "mean_absolute_difference_in_changes_between_members_as_percent_of_their_mean_size": 11.2}}}, {"quantity": "the barrier to uniform reversal across the cation planes, in meV per formula unit", "methods_and_checks": ["DFT, from structures that the learned potential PET-MAD proposed. Each semilocal functional has its own relaxations, and any other method is a single point on those of r²SCAN+rVV10. A barrier is its top over the starting state, so it leaves out the larger climb from any lower structure on the way. Barriers have no measured values. The nearest checks against measurements follow, for r²SCAN+rVV10. The steepest slope of a uniform reversal's energy against its polarisation, on the route where it's least, against the coercive fields along c of (111) HfO2 films with Ce, Y or Zr: 7.7 times as large on 5 values (mark 50%). This missed our marks. Films switch by nuclei and moving walls."], "members": [{"member": "Hf0.5Zr0.5O2", "r²SCAN+rVV10": 185.0, "r²SCAN": 197.5, "PBEsol": 183.6, "LDA": 182.2, "HSE06": 213.1}, {"member": "HfO2", "r²SCAN+rVV10": 190.7, "r²SCAN": 198.3, "PBEsol": 189.6, "LDA": 177.2, "HSE06": 212.7}, {"member": "ZrO2", "r²SCAN+rVV10": 155.5, "r²SCAN": 167.0, "PBEsol": 149.2, "LDA": 143.1, "HSE06": 184.2}], "agreement": {"margin": 2.0, "all methods": {"on_each_member's_sign": {"agree": 3, "disagree": 0}, "on_each_pair's_order": {"agree": 2, "disagree": 1}}, "r²SCAN against r²SCAN+rVV10": {"on_each_member's_sign": {"agree": 3, "disagree": 0}, "on_each_pair's_order": {"agree": 2, "disagree": 0, "too_close_to_tell": 1}, "mean_difference": 10.5, "mean_absolute_difference_as_percent_of_the_mean_size": 5.9, "mean_absolute_difference_in_changes_between_members_as_percent_of_their_mean_size": 13.9}, "PBEsol against r²SCAN+rVV10": {"on_each_member's_sign": {"agree": 3, "disagree": 0}, "on_each_pair's_order": {"agree": 3, "disagree": 0}, "mean_difference": -2.93, "mean_absolute_difference_as_percent_of_the_mean_size": 1.7, "mean_absolute_difference_in_changes_between_members_as_percent_of_their_mean_size": 14.8}, "LDA against r²SCAN+rVV10": {"on_each_member's_sign": {"agree": 3, "disagree": 0}, "on_each_pair's_order": {"agree": 2, "disagree": 1}, "mean_difference": -9.57, "mean_absolute_difference_as_percent_of_the_mean_size": 5.4, "mean_absolute_difference_in_changes_between_members_as_percent_of_their_mean_size": 30.4}, "HSE06 against r²SCAN+rVV10": {"on_each_member's_sign": {"agree": 3, "disagree": 0}, "on_each_pair's_order": {"agree": 2, "disagree": 0, "too_close_to_tell": 1}, "mean_difference": 26.3, "mean_absolute_difference_as_percent_of_the_mean_size": 14.8, "mean_absolute_difference_in_changes_between_members_as_percent_of_their_mean_size": 19.0}}}, {"quantity": "the polarisation that reverses by the tetragonal structure, in μC/cm²", "methods_and_checks": ["DFT, from structures that the learned potential PET-MAD proposed. Each semilocal functional has its own relaxations, and any other method is a single point on those of r²SCAN+rVV10. The nearest checks against measurements follow, for r²SCAN+rVV10. The polarisation by the tetragonal route, against spontaneous ones inferred from Y-doped HfO2 films: 12% off on 3 values (mark 20%). This met our marks. That polarisation, against √3 times the remanent one of (111) HfO2 films with Ce, Y or Zr: 2.1 times as large on 5 values (mark 20%); the changes are 46% off; 2 of 2 go the right way. This missed our marks. A remanent value counts only the part of a film that is polar and switches."], "members": [{"member": "Hf0.5Zr0.5O2", "r²SCAN+rVV10": 43.2, "r²SCAN": 40.9, "PBEsol": 45.0, "LDA": 47.2}, {"member": "HfO2", "r²SCAN+rVV10": 44.7, "r²SCAN": 42.1, "PBEsol": 45.8, "LDA": 48.9}, {"member": "ZrO2", "r²SCAN+rVV10": 42.5, "r²SCAN": 40.2, "PBEsol": 45.3, "LDA": 47.7}], "agreement": {"margin": 0.3, "all methods": {"on_each_member's_sign": {"agree": 3, "disagree": 0}, "on_each_pair's_order": {"agree": 2, "disagree": 1}}, "r²SCAN against r²SCAN+rVV10": {"on_each_member's_sign": {"agree": 3, "disagree": 0}, "on_each_pair's_order": {"agree": 3, "disagree": 0}, "mean_difference": -2.4, "mean_absolute_difference_as_percent_of_the_mean_size": 5.5, "mean_absolute_difference_in_changes_between_members_as_percent_of_their_mean_size": 13.6}, "PBEsol against r²SCAN+rVV10": {"on_each_member's_sign": {"agree": 3, "disagree": 0}, "on_each_pair's_order": {"agree": 2, "disagree": 0, "too_close_to_tell": 1}, "mean_difference": 1.9, "mean_absolute_difference_as_percent_of_the_mean_size": 4.4, "mean_absolute_difference_in_changes_between_members_as_percent_of_their_mean_size": 77.3}, "LDA against r²SCAN+rVV10": {"on_each_member's_sign": {"agree": 3, "disagree": 0}, "on_each_pair's_order": {"agree": 2, "disagree": 1}, "mean_difference": 4.47, "mean_absolute_difference_as_percent_of_the_mean_size": 10.3, "mean_absolute_difference_in_changes_between_members_as_percent_of_their_mean_size": 54.5}}}, {"quantity": "the polarisation that reverses across the cation planes, in μC/cm²", "methods_and_checks": ["DFT, from structures that the learned potential PET-MAD proposed. Each semilocal functional has its own relaxations, and any other method is a single point on those of r²SCAN+rVV10. The nearest checks against measurements follow, for r²SCAN+rVV10. The polarisation by the tetragonal route, against spontaneous ones inferred from Y-doped HfO2 films: 12% off on 3 values (mark 20%). This met our marks. That polarisation, against √3 times the remanent one of (111) HfO2 films with Ce, Y or Zr: 2.1 times as large on 5 values (mark 20%); the changes are 46% off; 2 of 2 go the right way. This missed our marks. A remanent value counts only the part of a film that is polar and switches."], "members": [{"member": "Hf0.5Zr0.5O2", "r²SCAN+rVV10": 83.9, "r²SCAN": 85.2, "PBEsol": 82.4, "LDA": 82.9}, {"member": "HfO2", "r²SCAN+rVV10": 79.2, "r²SCAN": 81.0, "PBEsol": 78.8, "LDA": 78.0}, {"member": "ZrO2", "r²SCAN+rVV10": 76.5, "r²SCAN": 78.0, "PBEsol": 75.6, "LDA": 75.4}], "agreement": {"margin": 0.3, "all methods": {"on_each_member's_sign": {"agree": 3, "disagree": 0}, "on_each_pair's_order": {"agree": 3, "disagree": 0}}, "r²SCAN against r²SCAN+rVV10": {"on_each_member's_sign": {"agree": 3, "disagree": 0}, "on_each_pair's_order": {"agree": 3, "disagree": 0}, "mean_difference": 1.53, "mean_absolute_difference_as_percent_of_the_mean_size": 1.9, "mean_absolute_difference_in_changes_between_members_as_percent_of_their_mean_size": 6.8}, "PBEsol against r²SCAN+rVV10": {"on_each_member's_sign": {"agree": 3, "disagree": 0}, "on_each_pair's_order": {"agree": 3, "disagree": 0}, "mean_difference": -0.933, "mean_absolute_difference_as_percent_of_the_mean_size": 1.2, "mean_absolute_difference_in_changes_between_members_as_percent_of_their_mean_size": 14.9}, "LDA against r²SCAN+rVV10": {"on_each_member's_sign": {"agree": 3, "disagree": 0}, "on_each_pair's_order": {"agree": 3, "disagree": 0}, "mean_difference": -1.1, "mean_absolute_difference_as_percent_of_the_mean_size": 1.4, "mean_absolute_difference_in_changes_between_members_as_percent_of_their_mean_size": 2.7}}}]}